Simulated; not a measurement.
{"formula": "MgZnSeS", "space_group": "R3m", "property": "vacancy", "of": {"defect": "Se vacancy", "charge": 0}, "method": {"name": "r²SCAN supercell, relaxed in a fixed cell", "program": "dft", "known_error": "In 25 pure metals the vacancy's energy was 0.3 eV from the measured one on average and up to 1.1 eV off, and five vacancies other than O's in compounds with a gap were 0.2 to 1.1 eV too low; no alloy or metallic compound was checked, and of magnetic compounds only two oxides, whose O vacancies were 0.3 and 0.9 eV too high."}, "notes": ["It is in a supercell of 64 atoms that repeats every 11.3 Å.", "In the compound the chemical potential of Se is at most its element's, and wherever it is lower, the vacancy costs less by as much.", "Only the neutral defect was calculated, though in a crystal with a gap a charged one may cost less.", "The remaining notes are on the crystal's structure and ground state.", "The gap in r²SCAN is typically 20 to 30% too narrow, by our tests."], "structure": {"cell": {"a": 4.011, "c": 19.619}, "sites": [["Mg", "3a", 0, 0, 0], ["Zn", "3a", 0, 0, 0.4923], ["Se", "3a", 0, 0, 0.8683], ["S", "3a", 0, 0, 0.3731]], "relaxed_in": "r²SCAN", "starting_structure": "a calculated one from the Alexandria database"}, "values": {"formation_energy_with_its_atom_put_in_its_element_eV": 4.11, "the_same_with_no_atom_moved_eV": 4.65, "element_as": "trigonal Se (space group P3_121)", "change_of_net_moment_muB": 0.0}, "ground_state": {"method": "r²SCAN", "program": "dft", "energy_above_hull_meV_per_atom": 26, "magnetic_order": "none"}, "notes_on_the_results": {"notes": ["Relaxing moves the nearest atoms: 3 Zn by between 0.62 Å inwards and 0.48 Å outwards; 1 Mg by 0.16 Å inwards. The distances that shorten by 0.4 Å or more, to under 3.6 Å, are 1 Zn–Zn from 4.01 to 2.69 Å and 2 Mg–Zn from 4.13 to 3.53 Å.", "The crystal's gap in r²SCAN is 2.53 eV, and the vacancy leaves no level deep in it, and no free electrons or holes. Its filled levels lie up to about 0.2 eV above the valence band, so any electrons that it frees lie there or lower.", "A learned potential (PET-OMat) gave DFT its first guess. It also pushed the atoms around this vacancy to look for other minima, and the lowest that it reached in that way led DFT to the form that counts. Such a search can miss a still lower one. Also relaxed: the same site from its first guess, 0.12 eV higher (its largest move is Zn's 0.49 Å and its shortest new contact is Zn–Zn at 3.17 Å)."]}, "run_times": {"this_property": ["The learned potential PET-OMat, relaxations of a supercell with a vacancy (63 atoms, 1 defect position): 38 s on 16 vCPUs (AMD EPYC).", "r²SCAN relaxation in a fixed cell, 4 runs (4 k-points): from 16 s (63 atoms, 4 steps) to 32 s (64 atoms, 5 steps) on 16 vCPUs (AMD EPYC), summing to 92 s.", "r²SCAN single point, 8 runs (63 atoms): from 19 s (4 k-points, spin-polarised) to 52 s (3×3×3 k-mesh) on 16 vCPUs (AMD EPYC), summing to 3.6 min.", "r²SCAN single point, 3 runs: from 5 s (4 atoms, 64 k-points) to 27 s (63 atoms, 4 k-points) on 4 vCPUs (AMD EPYC), summing to 40 s.", "Together these used 95 vCPU-minutes.", "Its runs, timed or not, include those on the perfect crystal, but not any shared ones behind its element's energy."]}}